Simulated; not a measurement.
{"formula": "Cu3AuSn", "space_group": "P2_13", "property": "relaxed structure and formation energy", "method": {"name": "r²SCAN", "program": "dft", "known_error": "On alloys and other crystals with few anions or none in our tests, it missed measured formation enthalpies by 0.05 eV per atom and volumes by 1.5% on average. Its competing phases and elements may have used any of our builds. Put on one zero, their energies agreed within 0.13 meV per atom in nine of ten, but about one magnetic run in fifty ended in another state."}, "notes": ["The values with spin–orbit coupling rest on a further run, with no atom moved. All the others leave it out.", "The hull is built from a list of measured and predicted phases of these elements, in the same method. Most of those were relaxed by a learned potential and then loosely by DFT, which in a few left the potential's cell as it was.", "In our tests the cohesive energies of 22 transition metals missed by 0.4 eV per atom on average, and a compound carries its elements' errors in proportion.", "The states at the Fermi level are averaged over about 0.1 eV.", "The formation energy is relative to fcc Cu, fcc Au and grey Sn.", "Our list of phases has no other structure of this formula, so none was compared.", "r²SCAN puts grey tin, the reference for Sn, about 0.1 eV per atom too far below white tin, the metal (against the real difference in Mehl et al., arXiv:2010.07168). So a metal's formation energy can be about 0.1 eV too high for each Sn atom, as our fit to measured intermetallics also finds, with a wide scatter. That changes its energy above the hull only where elemental Sn is a competing phase."], "caution": "Some of these results are doubtful; see the notes after them.", "values": {"formation_energy_eV_per_atom": 0.124, "energy_above_hull_meV_per_atom": 176, "cohesive_energy_eV_per_atom": 3.55, "band_gap_eV": 0.0, "states_at_fermi_level_per_eV_per_atom": 0.39, "unenhanced_sommerfeld_coefficient_mJ_per_K2_per_mol_of_atoms": 0.91, "density_g_per_cm3": 10.74, "volume_Å3_per_atom": 15.66, "magnetic_order": "none", "formation_energy_with_spin_orbit_eV_per_atom": 0.12, "band_gap_with_spin_orbit_eV": 0.0, "states_at_fermi_level_with_spin_orbit_per_eV_per_atom": 0.4, "dimensions_of_bonding": 3, "is_polar": false, "nearest_neighbours_Å": {"Cu–Cu": 2.5, "Cu–Sn": 2.66, "Cu–Au": 2.74}, "neighbours": {"Cu": "4 Cu at 2.50 Å, 3 Sn (1 at 2.66, 1 at 2.78 and 1 at 3.03 Å) and 3 Au (1 at 2.74, 1 at 2.80 and 1 at 2.84 Å)", "Au": "9 Cu (3 at 2.74, 3 at 2.80 and 3 at 2.84 Å) and 4 Sn (3 at 2.90 and 1 at 3.07 Å)", "Sn": "9 Cu (3 at 2.66, 3 at 2.78 and 3 at 3.03 Å) and 4 Au (3 at 2.90 and 1 at 3.07 Å)"}, "lowest_mixture_of_other_formulas": [{"formula": "Cu", "share_of_atoms": 0.6}, {"formula": "AuSn", "space_group": "P6_3/mmc", "share_of_atoms": 0.4, "formation_energy_eV_per_atom": -0.13, "structure_is_from": "the Materials Project"}], "energy_above_that_mixture_meV_per_atom": 176}, "structure": {"cell": {"a": 6.791}, "sites": [["Cu", "12b", 0.1085, 0.119, 0.8536], ["Au", "4a", 0.5148, 0.5148, 0.5148], ["Sn", "4a", 0.2535, 0.2535, 0.2535]], "relaxed_in": "r²SCAN", "before_relaxation": {"source": "a calculated one from the Materials Project", "space_group": "P2_13", "cell": {"a": 6.858}, "sites": [["Cu", "12b", 0.0823, 0.1305, 0.8363], ["Au", "4a", 0.5193, 0.5193, 0.5193], ["Sn", "4a", 0.2204, 0.2204, 0.2204]]}}, "notes_on_the_results": {"notes": ["DFT reaches this structure both by itself and after a learned potential has taken the relaxation's first steps. No distortion of lower symmetry was looked for, except any that an order of spins or orbitals brings, so the crystal may be unstable against one.", "In a separate calculation of its elastic constants at 0 K, a strain lowered the structure's energy, so it came out mechanically unstable. These values are for it undistorted.", "No lower state came from starting with parallel spins."]}, "run_times": {"relaxation_and_ground_state": ["The learned potential PET-MAD, first guess at the structure, which DFT may not use (20 atoms): 11 s on 4 vCPUs (AMD EPYC).", "r²SCAN single point, 6 runs (20 atoms): from 17 s (108 k-points, light settings) to 44 s (250 k-points) on 4 vCPUs (AMD EPYC), summing to 2.7 min.", "r²SCAN relaxation (20 atoms, 128 k-points, 5 steps): 21 s on 16 vCPUs (AMD EPYC).", "r²SCAN relaxation (20 atoms, 54 k-points, 7 steps): 42 s on 4 vCPUs (AMD EPYC).", "r²SCAN single point with band energies (20 atoms, 128 k-points, bands at 58 k-points): 24 s on 16 vCPUs (AMD EPYC).", "r²SCAN single point with density of states (20 atoms, 54 k-points, 432-point k-mesh for the density of states): 17 s on 16 vCPUs (AMD EPYC).", "r²SCAN+SOC single point with density of states (20 atoms, 54 k-points, 432-point k-mesh for the density of states): 58 s on 16 vCPUs (AMD EPYC).", "Together these used 46 vCPU-minutes."]}}